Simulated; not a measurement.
{"material": "Ga0.75Sc0.25N with La on 16.7% of the cation sites, stress-free", "series": ["Wurtzites with 8 La on cation sites, in a cell of 48 formula units, stress-free: the host changes", "Ga0.75Sc0.25N with 8 X on cation sites, in a cell of 48 formula units, stress-free: the element X changes", "Ga0.75Sc0.25N with n La on cation sites, in a cell of 48 formula units, stress-free: the number n changes"], "method": "Plane-wave PAW DFT in our DFT code, with static nuclei, in a neutral periodic cell of 48 formula units, Ga28Sc12La8N48. Structures were searched with the learned potential PET-MAD, which also proposed the steps, and relaxed on r²SCAN+rVV10's forces at the k-point (¼, ¼, ¼). Values in r²SCAN, PBEsol and LDA are each relaxed again in that functional, on its own lattice, and HSE06's are single points on the r²SCAN+rVV10 structures. Energies, gaps and charges are taken on four k-points that include Γ, after a search for lower electronic states, which also tries spin in the main method, and in the others if the gap is narrow. A gap is between the last filled and the first empty level there, a defect's included. The smooth cutoff is centred at 570 eV, or 510 eV in HSE06. The cell's size and c/a are free, and it keeps its hexagonal or cubic shape. The cations are in one fixed quasi-random arrangement. Coordinations are Hoppe's effective ones, with their weighted bond lengths. The layered structure is the wurtzite's own cell, relaxed with each column's mean buckling held at zero, so it needn't be a minimum. Rock salt and zinc blende have a quasi-random arrangement of their own. Two cells' levels are lined up by the mean electrostatic potential at their N atoms. There is no vibrational, surface or interface energy.", "known_errors": ["The checks against measurements give mean differences, for r²SCAN+rVV10 unless another method is named. Our marks were set beforehand. A value's is in brackets, and changes between compositions or stresses have to be within 50% of their size, with 80% going the right way.", "The lattice constant a, against AlScN and GaScN films: 0.8% off on 13 values (mark 1%); the changes are 31% off; 9 of 9 go the right way. This met our marks.", "The ratio c/a, against AlScN, AlBN, GaScN and ZnMgO films: 0.9% off on 20 values (mark 1.5%); the changes are 33% off; 12 of 12 go the right way. This met our marks.", "The HSE06 gap, against AlScN, AlBN, AlYN and ZnMgO films: 12% off on 13 values (mark 10%); the changes are 39% off; 7 of 8 go the right way. This missed our marks.", "The dopant's share past which rock salt is lower than wurtzite, against where it first appears in films: 33% off on 4 values (mark 25%). This missed our marks. It's 49% against 35 to 40% in AlScN, 37% against 58% in ZnMgO, and 19% against 30% in AlCrN.", "Other dopants weren't checked, nor the effects of vacancies or strain.", "VASP's r²SCAN+rVV10 differs by 1% on 7 energies (of 339 meV per formula unit on average).", "In undoped crystals, on 33 energies (of 350 meV per formula unit on average), the differences from the RPA are 3% for r²SCAN+rVV10, 5% for r²SCAN, 9% for PBEsol, 6% for LDA and 4% for HSE06.", "A doped cell's stress-free phases are searched twice, the second time harder. So a lower form may remain.", "Another quasi-random arrangement of the dopants changed 36 energies between phases by 5% on average, and 27 meV per formula unit at most."], "energy_over_the_wurtzite_phase_meV_per_formula_unit": {"layered hexagonal (held flat)": {"r²SCAN+rVV10": 216.2, "r²SCAN": 221.3, "PBEsol": 189.5, "LDA": 194.6, "HSE06": 218.9, "methods_agree_on_the_sign": "yes"}, "zinc blende": {"r²SCAN+rVV10": 48.7, "r²SCAN": 49.9, "PBEsol": 46.6, "LDA": 44.0, "HSE06": 58.3, "methods_agree_on_the_sign": "yes"}}, "lowest_of_these": {"r²SCAN+rVV10": "wurtzite", "r²SCAN": "wurtzite", "PBEsol": "wurtzite", "LDA": "wurtzite", "HSE06": "wurtzite"}, "changes": {"from": "GaN with Sc on 25% of the cation sites, stress-free", "the layered hexagonal (held flat) phase's energy over the wurtzite phase's, in meV per formula unit": {"r²SCAN+rVV10": -52.0, "r²SCAN": -57.5, "PBEsol": -58.8, "LDA": -57.5, "HSE06": -57.2, "methods_agree_on_the_sign": "yes"}, "the zinc blende phase's energy over the wurtzite phase's, in meV per formula unit": {"r²SCAN+rVV10": -3.2, "r²SCAN": -1.7, "PBEsol": -0.2, "LDA": -3.1, "HSE06": 1.7, "methods_agree_on_the_sign": "too close to tell"}, "the wurtzite phase's gap, in eV": {"r²SCAN+rVV10": -0.9, "r²SCAN": -0.88, "PBEsol": -0.85, "LDA": -0.97, "HSE06": -0.91, "methods_agree_on_the_sign": "yes"}, "the wurtzite phase's last filled and first empty levels, in eV": {"HSE06": [0.25, -0.66]}}, "phases": {"wurtzite": {"search": "PET-MAD relaxed 51 starts, of which 51 kept this phase, and r²SCAN+rVV10 refined 2.", "r²SCAN+rVV10": {"a_A": 3.411, "c_A": 5.321, "c_over_a": 1.56, "mean_u": 0.39, "least_and_most_buckling_of_a_column_A": [0.3, 0.75], "volume_per_cation_site_A3": 26.8, "by_element": {"Ga": {"coordination": 3.9, "bond_A": 1.975, "bader_charge_e": 1.6}, "La": {"coordination": 4.1, "bond_A": 2.353, "bader_charge_e": 1.83}, "Sc": {"coordination": 4.0, "bond_A": 2.106, "bader_charge_e": 1.89}, "N": {"coordination": 3.5, "bond_A": 2.021, "bader_charge_e": -1.71}}}, "r²SCAN": {"a_A": 3.419, "c_A": 5.337}, "PBEsol": {"a_A": 3.411, "c_A": 5.306}, "LDA": {"a_A": 3.379, "c_A": 5.259}, "gap_eV": {"r²SCAN+rVV10": 1.93, "r²SCAN": 1.95, "PBEsol": 1.53, "LDA": 1.62, "HSE06": 2.75}}, "layered hexagonal (held flat)": {"r²SCAN+rVV10": {"a_A": 3.559, "c_A": 4.815, "c_over_a": 1.353, "mean_u": 0.5, "least_and_most_buckling_of_a_column_A": [0.0, 0.0], "volume_per_cation_site_A3": 26.41, "by_element": {"Ga": {"coordination": 3.6, "bond_A": 1.988, "bader_charge_e": 1.6}, "La": {"coordination": 4.5, "bond_A": 2.371, "bader_charge_e": 1.82}, "Sc": {"coordination": 4.4, "bond_A": 2.134, "bader_charge_e": 1.9}, "N": {"coordination": 3.5, "bond_A": 2.043, "bader_charge_e": -1.71}}}, "r²SCAN": {"a_A": 3.56, "c_A": 4.862}, "PBEsol": {"a_A": 3.565, "c_A": 4.77}, "LDA": {"a_A": 3.535, "c_A": 4.718}, "gap_eV": {"r²SCAN+rVV10": 1.51, "r²SCAN": 1.52, "PBEsol": 1.16, "LDA": 1.28, "HSE06": 2.21}, "last_filled_and_first_empty_levels'_shifts_from_the_wurtzite_phase_eV": {"HSE06": [0.4, -0.15]}}, "rock salt": {"search": "PET-MAD relaxed 27 starts, of which 0 kept this phase, and r²SCAN+rVV10 refined 2.", "not_found": "In r²SCAN+rVV10 it distorted past our own limit of 0.40 Å rms. It ended 0.51 Å rms from that lattice's sites. That end lies at +293.4 meV per formula unit from the wurtzite phase."}, "zinc blende": {"search": "PET-MAD relaxed 51 starts, of which 51 kept this phase, and r²SCAN+rVV10 refined 2.", "r²SCAN+rVV10": {"a_A": 4.745, "volume_per_cation_site_A3": 26.7, "by_element": {"Ga": {"coordination": 4.0, "bond_A": 1.977, "bader_charge_e": 1.59}, "Sc": {"coordination": 3.9, "bond_A": 2.083, "bader_charge_e": 1.86}, "La": {"coordination": 3.9, "bond_A": 2.365, "bader_charge_e": 1.81}, "N": {"coordination": 3.6, "bond_A": 2.022, "bader_charge_e": -1.7}}}, "r²SCAN": {"a_A": 4.759}, "PBEsol": {"a_A": 4.742}, "LDA": {"a_A": 4.696}, "gap_eV": {"r²SCAN+rVV10": 1.99, "r²SCAN": 1.96, "PBEsol": 1.56, "LDA": 1.71, "HSE06": 2.78}, "last_filled_and_first_empty_levels'_shifts_from_the_wurtzite_phase_eV": {"HSE06": [-0.05, -0.02]}}}, "r²SCAN+rVV10_structure_of_the_wurtzite_phase": {"cell_A": [[10.232, 0.0, 0.0], [0.0, 11.815, 0.0], [0.0, 0.0, 10.642]], "fractional_positions": {"Ga": "0.0052 0.0007 0.0046; 0.1658 0.2422 0.0173; 0.9948 0.1568 0.2472; 0.1694 0.4122 0.2401; 0.9957 0.0015 0.4992; 0.0003 0.1502 0.7529; 0.0024 0.4859 0.0167; 0.1649 0.9252 0.2537; 0.0106 0.5147 0.5038; 0.1605 0.7596 0.5126; 0.0004 0.6788 0.7618; 0.1614 0.9216 0.7494; 0.3491 0.1632 0.2523; 0.5009 0.4078 0.2624; 0.5141 0.2509 0.4949; 0.3363 0.4973 0.0166; 0.4928 0.7554 0.0120; 0.5028 0.9240 0.2492; 0.4872 0.7508 0.4928; 0.4883 0.9178 0.7594; 0.8488 0.2405 0.0030; 0.6676 0.1701 0.2393; 0.8362 0.2417 0.4943; 0.6715 0.1605 0.7612; 0.8337 0.7609 0.0181; 0.8309 0.9337 0.2465; 0.6563 0.4958 0.4949; 0.8467 0.9212 0.7701", "La": "0.1725 0.2485 0.4763; 0.1723 0.4197 0.7714; 0.0120 0.6676 0.2377; 0.6610 0.0216 0.5142; 0.8418 0.4002 0.7223; 0.6682 0.4810 0.0007; 0.8200 0.7537 0.4976; 0.6591 0.6794 0.7683", "Sc": "0.1698 0.7545 0.9802; 0.3228 0.9955 0.0085; 0.4899 0.2486 0.9942; 0.3354 0.9857 0.4887; 0.3306 0.1561 0.7489; 0.4913 0.4084 0.7226; 0.3343 0.6824 0.2445; 0.3346 0.5160 0.4766; 0.3341 0.6734 0.7382; 0.6678 0.0000 0.9806; 0.8335 0.3970 0.2686; 0.6544 0.6696 0.2334", "N": "0.0044 0.0010 0.1885; 0.1717 0.2402 0.2089; 0.9801 0.1554 0.4290; 0.1600 0.4406 0.4280; 0.0002 0.9956 0.6891; 0.1554 0.2302 0.6984; 0.0054 0.1602 0.9439; 0.1724 0.4116 0.9927; 0.9987 0.4730 0.1969; 0.1879 0.7801 0.1699; 0.0157 0.6711 0.4554; 0.1502 0.9172 0.4404; 0.0079 0.5320 0.6862; 0.1595 0.7611 0.7058; 0.9904 0.6575 0.9615; 0.1554 0.9243 0.9322; 0.3332 0.0042 0.2074; 0.5007 0.2525 0.1908; 0.3756 0.1524 0.4365; 0.4997 0.4079 0.4478; 0.3294 0.9905 0.6910; 0.5142 0.2301 0.6831; 0.3206 0.1629 0.9477; 0.4641 0.4095 0.9209; 0.3413 0.4966 0.2059; 0.4944 0.7688 0.1914; 0.3178 0.6905 0.4429; 0.5013 0.9020 0.4294; 0.3409 0.5122 0.6681; 0.4860 0.7730 0.6759; 0.3456 0.6572 0.9450; 0.4875 0.9073 0.9429; 0.6612 0.0088 0.1909; 0.8376 0.2328 0.1845; 0.6751 0.2019 0.4180; 0.8428 0.4182 0.4687; 0.6660 0.9922 0.7483; 0.8327 0.2017 0.6739; 0.6769 0.1812 0.9423; 0.8676 0.3960 0.9457; 0.6645 0.4848 0.2165; 0.8198 0.7729 0.2051; 0.6266 0.6493 0.4339; 0.8423 0.9364 0.4276; 0.6528 0.4976 0.6823; 0.8517 0.7675 0.7188; 0.6663 0.6817 0.9953; 0.8486 0.9172 0.9548"}}, "run_times": ["one phase's search with PET-MAD, and its r²SCAN+rVV10 relaxations in our DFT code, 6 runs (96 atoms): 169 to 834 s each on 8 vCPUs (AMD EPYC).", "one route's r²SCAN+rVV10 relaxations and elastic bands in our DFT code, with starts and steps from PET-MAD (96 atoms): 850 s on 8 vCPUs (AMD EPYC).", "r²SCAN+rVV10 single points in our DFT code, with a search for lower electronic states and Bader charges (96 atoms): 733 s on 16 vCPUs (Intel Xeon).", "the phases, bands and saddle relaxed again in r²SCAN, in our DFT code, with steps from PET-MAD (96 atoms): 572 s on 8 vCPUs (AMD EPYC).", "r²SCAN single points in our DFT code, with a search for lower electronic states (96 atoms): 235 s on 16 vCPUs (AMD EPYC).", "the phases, bands and saddle relaxed again in PBEsol, in our DFT code, with steps from PET-MAD (96 atoms): 452 s on 8 vCPUs (AMD EPYC).", "PBEsol single points in our DFT code, with a search for lower electronic states (96 atoms): 49 s on 16 vCPUs (AMD EPYC).", "the phases, bands and saddle relaxed again in LDA, in our DFT code, with steps from PET-MAD (96 atoms): 448 s on 8 vCPUs (AMD EPYC).", "LDA single points in our DFT code, with a search for lower electronic states (96 atoms): 159 s on 16 vCPUs (Intel Xeon).", "HSE06 single points in our DFT code, with a search for lower electronic states (96 atoms): 4,054 s on 16 vCPUs (Intel Xeon)."]}